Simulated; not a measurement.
{"formula": "AgHg2AlS4", "space_group": "I-42m", "property": "point defect", "of": {"defect": "Mg on Al's site"}, "method": {"name": "HSE06 supercell at one k-point, with the atoms held where r²SCAN left them after a search in PBEsol, and corrected for its size", "program": "VASP 6.6.1, with our DFT code for the band gap and the permittivities, and pydefect 0.10.1 for the correction", "known_error": "Only two deep acceptors' levels were checked, which were 0.06 and 0.13 eV deeper than measured."}, "notes": ["Charges from +1 to −1 were calculated, in a supercell of 48 atoms whose images lie 10.8 Å apart. There, at one mean-value k-point, away from Γ, VASP relaxed ten defect structures with PBEsol, and then, with r²SCAN, the best at each charge that the defect held. A relaxation stops, often at its first step in the second functional, once it is predicted to gain under 4 meV more in the first or 8 meV in the second, and that gain is counted. One that runs out of steps may have up to 50 meV left. The size correction (after Kumagai and Oba) uses a static permittivity of 12.3 to 17.8 by axis.", "This Mg has no valence electron left to give once the defect's charge is −1, so at +1 the further holes are on the host's atoms. Only the nearest neighbours are listed, so longer bonds may be left out.", "The remaining notes are on the crystal's structure and ground state.", "r²SCAN puts Cu's and Ag's filled d levels too high, so such a compound's gap is typically 0.6 to 1.1 eV too narrow, and can close."], "values": {"host_band_gap_eV": 1.57, "stable_charges": [1, -1], "further_charges_may_be_stable": true, "transition_levels": [{"charges": "+1/-1", "above_valence_band_eV": 0.35, "below_conduction_band_eV": 1.22}]}, "structure": {"cell": {"a": 5.837, "c": 11.056}, "sites": [["Ag", "2a", 0, 0, 0], ["Hg", "4d", 0, 0.5, 0.25], ["Al", "2b", 0, 0, 0.5], ["S", "8i", 0.2283, 0.2283, 0.3865]], "relaxed_in": "r²SCAN", "starting_structure": "a calculated one, made by putting other elements into a structure from the Materials Project or the Crystallography Open Database and relaxing it with the learned potential PET-OMat"}, "ground_state": {"method": "r²SCAN", "program": "our DFT code", "energy_above_hull_meV_per_atom": 22, "magnetic_order": "none"}, "notes_on_the_results": {"notes": ["VASP then ran HSE06 on three of the defect's structures and on the perfect cell, with the atoms held. Those are the states that were stable in r²SCAN or might become so, and the hybrid hasn't tested any other charge. The valence-band top is the perfect cell's highest level, moved by r²SCAN's step from its k-point to the true top, and the gap of 1.6 eV is HSE06's by our DFT code. These values leave out spin–orbit coupling, which narrows the ground state's gap by 0.03 eV.", "As the Fermi level rises through the gap, the defect's charge goes from +1 to −1. (+1/−1) lies 0.35 eV above the valence-band top and 1.22 eV below the conduction-band bottom. It takes more than one electron at once, but there the charge 0 lies 0.07 eV higher, so near that a negative U isn't shown.", "Counting from the valence-band top, the study from r²SCAN's energies, in the same gap, has (+1/−1) at 0.28 eV.", "At a charge of −1, it has 4 S at 2.40 Å, where Al had 4 S at 2.26 Å. At a charge of +1, it has 4 S at 2.34 to 2.45 Å, where Al had 4 S at 2.26 Å, and lies 0.5 Å off the site, and 2 S atoms have moved 0.8 to 0.9 Å off their sites, and two S have formed a bond of 2.12 Å."]}, "run_times": {"this_property": ["Our DFT code, HSE06 single point with band energies (8 atoms, 75 k-points, bands at 2 k-points): 39 s on 16 vCPUs (AMD EPYC).", "Our DFT code, r²SCAN single point with band energies (8 atoms, 5×5×5 k-mesh, bands at 4 k-points): 10 s on 4 vCPUs (AMD EPYC).", "Our DFT code, r²SCAN DFPT Γ-point phonons, permittivity and Born charges with their ground state (8 atoms, 147 k-points, 8×8×8 k-mesh for the density and further k-points of its own for the field's response): 38 s on 16 vCPUs (AMD EPYC).", "Our DFT code, r²SCAN DFPT Γ-point phonons with their ground state (8 atoms, 432 k-points): 45 s on 16 vCPUs (AMD EPYC).", "pydefect, finite-size charge corrections, 11 runs: 2 to 5 s each on 4 vCPUs, summing to 29 s.", "Its runs, timed or not, include those on the perfect crystal, and the semilocal search for the defect's structures."]}}